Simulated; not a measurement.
{"formula": "Li2TlMnCl8", "space_group": "P-1", "property": "relaxed structure and formation energy", "method": {"name": "r²SCAN+U (U = 1.7 eV on Mn)", "program": "dft", "known_error": "On oxides and halides with a U in our tests, it missed measured formation enthalpies by 0.03 eV per atom and volumes by 1% on average. Its competing phases and elements may have used any of our builds. Put on one zero, their energies agreed within 0.13 meV per atom in nine of ten, but about one magnetic run in fifty ended in another state."}, "notes": ["A learned potential took the relaxation's first steps, and DFT finished it. No distortion of lower symmetry was looked for, except any that an order of spins or orbitals brings, so the crystal may be unstable against one.", "The values with spin–orbit coupling rest on a further run, with no atom moved and the spins started along c. All the others leave it out.", "The hull is built from a list of measured and predicted phases of these elements, in the same method. Most of those were relaxed by a learned potential and then loosely by DFT, which in a few left the potential's cell as it was.", "The energies of the metals with a U, and of O₂, F₂ and Cl₂, each have a shift that is fitted to measured formation enthalpies.", "A label such as Cl1 counts that element's sites, in the structure's order.", "The formation energy is relative to bcc Li, hcp Tl, Mn's fitted energy and Cl₂'s fitted energy.", "Our list of phases has no other structure of this formula, so none was compared.", "In our tests on five chlorides and bromides, the gap in r²SCAN with a U was up to 1.5 eV too narrow.", "r²SCAN+U can choose the wrong magnetic order, or give one to a crystal that really has none."], "caution": "Some of these results are doubtful; see the notes after them.", "values": {"formation_energy_eV_per_atom": -1.36, "energy_above_hull_meV_per_atom": 35, "band_gap_eV": 0.9, "gap_is_direct": false, "least_direct_gap_eV": 1.04, "density_g_per_cm3": 3.27, "volume_Å3_per_atom": 23.53, "magnetic_order": "ferromagnetic", "kind_of_order_is_decided_in_this_method": false, "net_moment_μB_per_formula_unit": 4.0, "formation_energy_with_spin_orbit_eV_per_atom": -1.353, "band_gap_with_spin_orbit_eV": 0.89, "dimensions_of_bonding": 3, "is_polar": false, "nearest_neighbours_Å": {"Mn–Cl": 2.32, "Li–Cl": 2.44, "Tl–Cl": 2.51}, "neighbours": {"Li": "5 Cl (1 at 2.44, 3 at 2.52 and 1 at 2.56 Å) [LiCl₅ square pyramid]", "Tl": "6 Cl (2 at 2.51, 2 at 2.61 and 2 at 2.73 Å) [TlCl₆ octahedron, angles 81 to 99°]", "Mn": "6 Cl (2 at 2.32, 2 at 2.33 and 2 at 2.65 Å) [MnCl₆ octahedron, uneven bonds]", "Cl1": "1 Mn at 2.32 Å and 1 Tl at 2.73 Å (Mn–Cl–Tl 97°)", "Cl2": "1 Li at 2.44 Å, 1 Tl at 2.61 Å and 1 Mn at 2.65 Å", "Cl3": "1 Mn at 2.33 Å and 2 Li at 2.52 and 2.56 Å", "Cl4": "1 Tl at 2.51 Å and 2 Li at 2.52 Å"}, "shortest_distances_of_other_pairs_Å": {"Tl–Mn": 3.8, "Li–Li": 3.81}, "lowest_mixture_of_other_formulas": [{"formula": "LiMnCl4", "space_group": "P-1", "share_of_atoms": 0.5, "formation_energy_eV_per_atom": -1.53, "structure_is_from": "Alexandria"}, {"formula": "TlCl3", "space_group": "C2/m", "share_of_atoms": 0.333, "formation_energy_eV_per_atom": -0.859, "structure_is_from": "the Materials Project"}, {"formula": "LiCl", "space_group": "Fm-3m", "share_of_atoms": 0.167, "formation_energy_eV_per_atom": -2.059, "structure_is_from": "the Materials Project"}], "energy_above_that_mixture_meV_per_atom": 35}, "structure": {"cell": {"a": 6.069, "b": 6.214, "c": 7.591, "alpha": 87.79, "beta": 88.38, "gamma": 80.91}, "sites": [["Li", "2i", 0.4527, 0.451, 0.7465], ["Tl", "1a", 0, 0, 0], ["Mn", "1b", 0, 0, 0.5], ["Cl", "2i", 0.1975, 0.1558, 0.2771], ["Cl", "2i", 0.229, 0.1574, 0.7432], ["Cl", "2i", 0.2658, 0.6853, 0.4976], ["Cl", "2i", 0.2769, 0.6547, 0.0079]], "relaxed_in": "r²SCAN+U (U = 1.7 eV on Mn)", "before_relaxation": {"source": "a calculated one from the Alexandria database", "space_group": "P-1", "cell": {"a": 6.259, "b": 6.37, "c": 7.647, "alpha": 87.55, "beta": 88.53, "gamma": 78.31}, "sites": [["Li", "2i", 0.4383, 0.4369, 0.7463], ["Tl", "1a", 0, 0, 0], ["Mn", "1b", 0, 0, 0.5], ["Cl", "2i", 0.1825, 0.1518, 0.2816], ["Cl", "2i", 0.2206, 0.1565, 0.7435], ["Cl", "2i", 0.2717, 0.6922, 0.4984], ["Cl", "2i", 0.2838, 0.6548, 0.0106]]}}, "notes_on_the_results": {"notes": ["Another state ties with parallel spins, which are shown by convention.", "Through its 5 Cl, Li shares edges with 2 Li, and corners with 3 Tl and 3 Mn. Through its 6 Cl, Tl shares edges with 2 Mn, and corners with 6 Li. Through its 6 Cl, Mn shares edges with 2 Tl, and corners with 6 Li.", "The magnetic order is undecided, since the lowest states are too close to rank with confidence.", "Occupations of the d shells' natural orbitals, out of 1 for each spin, with U = 1.7 eV on Mn: Mn, majority 1.00 × 3, 0.99, 0.62 and minority 0.24, 0.13, 0.07, 0.05, 0.04.", "The electrons with a U may settle in several states, and this is the lowest that a search found in this cell.", "The band gap is indirect, from the zone-boundary point k = (0, 0.5, 0) to a point near k = (0.41, 0.41, −0.27). Both edges of the gap belong to the majority spin. The least direct gap within one spin lies at a point near k = (0.37, 0.38, −0.18). Here k is in the reciprocal axes of the conventional cell."]}, "run_times": {"relaxation_and_ground_state": ["The learned potential PET-OMat, first guess at the structure, which DFT may not use (12 atoms): 7 s on 4 vCPUs (AMD EPYC).", "r²SCAN+U single point, 4 runs (12 atoms, spin-polarised): from 16 s (3×3×3 k-mesh, light settings) to 27 s (36 k-points) on 4 vCPUs (Intel Xeon), summing to 85 s.", "r²SCAN+U single point, 15 runs (spin-polarised): from 7 s (24 atoms, 24 k-points, light settings) to 46 s (12 atoms, 192 k-points) on 16 vCPUs, summing to 3.9 min.", "r²SCAN+U search for the lowest filling of the orbitals, 2 runs (12 atoms, 8 k-points, spin-polarised, light settings): 16 to 19 s each on 4 vCPUs (Intel Xeon).", "r²SCAN+U relaxation, 2 runs (12 atoms, spin-polarised): 12 s (64 k-points, 2 steps) and 32 s (36 k-points, 8 steps) on 16 vCPUs (Intel Xeon).", "r²SCAN+U single point with band energies, 4 runs (12 atoms, spin-polarised): from 11 s (48 k-points, bands at 19 k-points) to 31 s (144 k-points, bands at 260 k-points) on 16 vCPUs (Intel Xeon), summing to 90 s.", "r²SCAN+U+SOC single point with band energies (12 atoms, 48 k-points, bands at 19 k-points): 24 s on 16 vCPUs (Intel Xeon).", "Together these used 1.9 vCPU-hours."]}}